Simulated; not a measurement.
{"formula": "Ba8As3PCl4", "space_group": "R-3m", "property": "Bader charges", "method": {"name": "r²SCAN+rVV10, with Bader's analysis of the density", "program": "our DFT code", "known_error": "In our tests on over 100 crystals, our DFT code's and VASP's mean charges of an element differed by 0.01 e in the median, and by about 0.3 e at most, in perchlorates, where our DFT code's match a calculation with all the electrons."}, "notes": ["A Bader charge is not an oxidation state: in a salt it's usually smaller, and in an alloy it also counts how the atoms share the space.", "Our own script averages the atoms' charges, and gives any maximum of the density on a bond between two like atoms of a non-metal or metalloid to those atoms.", "The remaining notes are on the crystal's structure and ground state.", "The gap in r²SCAN+rVV10 is typically 20 to 30% too narrow, by our tests."], "structure": {"cell": {"a": 9.414, "c": 22.278}, "sites": [["Ba", "6c", 0, 0, 0.2439], ["Ba", "18h", 0.1651, 0.8349, 0.5767], ["As", "9d", 0.5, 0, 0.5], ["P", "3b", 0, 0, 0.5], ["Cl", "3a", 0, 0, 0], ["Cl", "9e", 0.5, 0, 0]], "relaxed_in": "r²SCAN+rVV10", "starting_structure": "a calculated one from the Alexandria database"}, "values": {"mean_charges_e": {"Ba": 1.37, "As": -1.86, "P": -1.9, "Cl": -0.88}, "mean_basin_volumes_Å3": {"Ba": 30.1, "As": 46.2, "P": 43.9, "Cl": 36.7}}, "ground_state": {"method": "r²SCAN+rVV10", "program": "our DFT code", "energy_above_hull_meV_per_atom": 1, "magnetic_order": "none"}, "run_times": {"this_property": ["Our DFT code, r²SCAN+rVV10 single point with Bader charges (16 atoms, 4×4×4 k-mesh): 52 s on 4 vCPUs (Intel Xeon)."]}}